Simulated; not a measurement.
{"formula": "CrHf2S4", "space_group": "C2/m", "property": "magnetic ground state among collinear orders", "method": {"name": "r²SCAN", "program": "dft", "known_error": "On metals of V to Ni other than oxides and halides in our tests, it told rightly whether a magnet has a net moment or is an antiferromagnet in 82 of 96, made strong magnets' net moments 14% too large on average, and gave moments to 13 of 22 that have no magnetic order. Its competing phases and elements may have used any of our builds. Put on one zero, their energies agreed within 0.13 meV per atom in nine of ten, but about one magnetic run in fifty ended in another state."}, "notes": ["The moments are spins alone, and a site's is that within a sphere whose radius is about 0.4 of its atom's shortest bond.", "The values with spin–orbit coupling rest on a further run, with no atom moved and the spins started along c. All the others leave it out.", "Plain r²SCAN's moments in the antiferromagnetic metals that we tested were about right where the measured ones are large, but 1 to 2 μB too high where those are about 2 μB or less. Plain r²SCAN also gives moments, small or large, to many metals that have no magnetic order.", "Without a U, r²SCAN can turn an insulating sulfide or selenide with moments into a metal, as r²SCAN did GaV₄S₈ in our tests, though most such metals had no gap in HSE06 either.", "r²SCAN puts the magnetic metals Cr, Fe and Co too low in energy beside many of their compounds, so this crystal's energy above the hull may be too high."], "caution": "Some of these results are doubtful; see the notes after them.", "values": {"magnetic_order": "antiferromagnetic", "kind_of_order_is_decided_in_this_method": true, "net_moment_μB_per_formula_unit": 0.0, "site_moments_μB": {"Cr": [3.43, -3.43], "Hf": [0.05, -0.05]}, "with_spin_orbit": {"sizes_of_spin_moments_μB": {"Cr": 3.43}}, "without_it_on_the_same_k_points": {"sizes_of_spin_moments_μB": {"Cr": 3.43}}, "list_of_orders": [{"order": "the ground state's order (spins opposed in none of the Cr–Cr pairs at 3.56 Å, none at 6.16 Å and all at 7.04 Å)", "energy_meV_per_magnetic_atom": -38}, {"order": "spins opposed in none of the Cr–Cr pairs at 3.56 Å, half at 6.16 Å and 3/4 at 7.04 Å", "energy_meV_per_magnetic_atom": -27}, {"order": "spins opposed in none of the Cr–Cr pairs at 3.56 Å, all at 6.16 Å and half at 7.04 Å", "energy_meV_per_magnetic_atom": -21}, {"order": "parallel spins", "energy_meV_per_magnetic_atom": 0}, {"order": "spins opposed in all of the Cr–Cr pairs at 3.56 Å, none at 6.16 Å and half at 7.04 Å", "energy_meV_per_magnetic_atom": 21}]}, "structure": {"cell": {"a": 13.626, "b": 3.556, "c": 6.157, "beta": 116.59}, "sites": [["Cr", "2a", 0, 0, 0], ["Hf", "4i", 0.2575, 0, 0.2537], ["S", "4i", 0.1223, 0, 0.7983], ["S", "4i", 0.3738, 0, 0.7131]], "relaxed_in": "r²SCAN", "starting_structure": "a guess, made by putting other elements into a known structure and scaling its cell"}, "ground_state": {"method": "r²SCAN", "program": "dft", "energy_above_hull_meV_per_atom": 27}, "notes_on_the_results": {"notes": ["By their coarse meshes of k-points, the list's energies can be several meV off.", "Spins are parallel out to 6.16 Å, and opposed in all of the Cr–Cr pairs at 7.04 Å and in all at 7.07 Å. The spins form alternating (100) layers, 6.1 Å apart.", "This is the lowest state found from eight collinear starts. The list's distances and energies, per Cr, are from rougher runs with fewer k-points, on the structure relaxed from parallel spins. With the two compared states relaxed and with the full k-points, this state lies 36 meV per Cr below parallel spins. The list leaves out further states, from +8.1 up."]}}